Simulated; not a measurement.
{"formula": "NaCu2VSe4", "space_group": "P-42m", "property": "effective masses", "method": {"name": "r²SCAN+rVV10 without spin–orbit coupling or phonons, as the bare bands' conductivity masses, averaged over each edge's carriers at 300 K", "program": "The DFT code and BoltzTraP2 26.3.1"}, "notes": ["A carrier's mass is the harmonic mean over directions.", "The distance to the next band is the least at one k-point, among the states within 0.1 eV of the edge.", "Values are capped at 50 mₑ. A heavier mass is only rough, and the interpolation's noise can make it far too light.", "The remaining notes are on the crystal's structure and ground state.", "r²SCAN+rVV10 puts Cu's and Ag's filled d levels too high, so such a compound's gap is typically 0.6 to 1.1 eV too narrow, and can close."], "caution": "Some of these results are doubtful; see the notes after them.", "structure": {"cell": {"a": 5.522, "c": 7.01}, "sites": [["Na", "1a", 0, 0, 0], ["Cu", "2f", 0.5, 0, 0.5], ["V", "1c", 0, 0, 0.5], ["Se", "4n", 0.2426, 0.2426, 0.3061]], "relaxed_in": "r²SCAN+rVV10", "starting_structure": "a calculated one, made by putting other elements into a structure from the Materials Project or the Crystallography Open Database and relaxing it with the learned potential PET-OMat"}, "values": {"electron_mass_mₑ": 3.1, "electron_masses_by_direction_mₑ": {"in the ab plane": 3.8, "along c": 2.2}, "electron_density_of_states_mass_mₑ": 4.1, "effective_density_of_conduction_states_at_300_K_per_cm3": 2.1e+20, "conduction_bottom_at": "Γ", "distance_to_the_next_conduction_band_eV": 0.15, "hole_mass_mₑ": 0.7, "hole_masses_by_direction_mₑ": {"in the ab plane": 0.47, "along c": "over 50"}, "hole_density_of_states_mass_mₑ": 1.9, "effective_density_of_valence_states_at_300_K_per_cm3": 6.4e+19, "valence_top_at": "M", "distance_to_the_next_valence_band_eV": 0.39}, "ground_state": {"method": "r²SCAN+rVV10", "program": "dft", "energy_above_hull_meV_per_atom": 40, "magnetic_order": "none"}, "notes_on_the_results": {"notes": ["Holes, whose edge lies at M: 0.47 mₑ in the ab plane and 910 along c, with a harmonic mean of 0.70. Their density-of-states mass, with all bands and valleys, is 1.88 mₑ. At the edge's own wavevector, the next band lies 0.69 eV lower. Among the states within 0.1 eV of the edge, that vertical distance falls to about 0.39 eV.", "HSE06 puts the conduction bottom at X, so the electrons' masses may differ from these.", "The gap of these bands, 0.89 eV, is well under HSE06's with spin–orbit coupling, 1.63, so their edges may be other states than the real ones, or have other shapes."], "on_the_method": {"known_error": "We have no test on bands as narrow as its electrons', whose masses depend strongly on the functional, and whose real carriers often hop as small polarons."}}, "run_times": {"this_property": ["r²SCAN+rVV10 single point with band energies, 2 runs (8 atoms, 96 k-points): 21 s (bands at 39 k-points) and 34 s (bands at 55 k-points) on 4 vCPUs (Intel Xeon).", "r²SCAN+rVV10 single point with band energies, 4 runs (8 atoms, 96 k-points): from 6 s (bands at 203 k-points) to 30 s (bands at 320 k-points) on 16 vCPUs, summing to 59 s.", "BoltzTraP2, band interpolation and Boltzmann transport (8 atoms, 6 bands, 458 irreducible k-points): 12 s on 4 vCPUs (Intel Xeon).", "Together these used 20 vCPU-minutes."]}}